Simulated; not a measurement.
{"material": "amorphous SiO₂/largely crystalline HfO₂ with an oxide layer of 75% P and 25% Li", "family": "dipole layers between amorphous silica and largely crystalline hafnia", "design": {"dopant": "Li", "codopant": "P", "share": 75}, "added_cations_1e14_per_cm2": {"Li": 1.81, "P": 5.44}, "method": "Learned potentials made this structure. NEP89 quenched the two films, and PET-MAD relaxed them, and then, with every mass set to 25 u, melted the middle of the stack at 5000 K, held it at 3200 K for 4.5 ps, cooled it to 1400 K in 9 ps and then to 100 K, and relaxed it. r²SCAN at 500 eV (PAW, Γ point, dipole correction) then relaxed it for up to 12 steps, towards 0.12 eV/Å. Atoms tagged 0 stayed where the potentials put them, and those tagged 2 moved as one body. The undoped stacks' and crystalline oxides' values were calculated beforehand in the DFT code, with the same PAW files. A threshold shift is the vacuum step of a blank, which is the same stack with a layer of HfO₂, less this stack's. In trials with P alone, no chain of bonds joined the silica to the hafnia in 3 of 16 cells. The shift of such a cell is that of two separate faces with the oxide between them, and not of a bonded gate stack.", "check_against_measurements": "This method missed its check: for six elements, differences between mean shifts were 0.32 V off, where 0.25 was allowed and predicting no change gives 0.44. That supports a large change's direction, and not its size. The other quantities are unchecked. No measured shift was compared for Li. No measured shift was compared for P.", "limits": "There is no silicon channel, gate metal or fixed charge, and the layer was put at the interface by hand. The potentials have no explicit long-range electrostatics. PET-MAD's energies favour large dipoles more than r²SCAN's do, so it probably exaggerates differences between layers. The slab's free faces can set its gap. The melt's height is fixed by an assumed volume for each oxide, which the added thickness mostly repeats.", "note": "This is one small glass. Its step scatters from glass to glass by 0.6 to 1.2 V, depending on the layer, so only the mean of many is a prediction. A state's shares are as the DFT code divides it among the atoms, and another division would give other shares.", "zero_of_the_shifts": "The blank only adds HfO₂ to HfO₂, which should shift nothing, yet its vacuum step lies 0.26 ± 0.05 V from that of the stack with no layer, for an unknown cause. So the zero of these shifts is unsure by about that much, and those from the blank were mostly more negative than the measured ones.", "threshold_shift_of_all_cells_V": {"mean": -0.681, "standard_error": 0.123, "cells": 127, "mean_from_the_stack_with_no_layer": -0.417}, "r2SCAN": {"vacuum_step_hafnia_less_silica_eV": -1.019, "slab_gap_eV": 4.061, "highest_filled_state_shares": {"O": 0.93, "Si": 0.0, "Hf": 0.05, "Li": 0.01, "P": 0.0}, "lowest_empty_state_shares": {"O": 0.43, "Si": 0.0, "Hf": 0.56, "Li": 0.0, "P": 0.01}, "threshold_shift_V": -0.607, "largest_force_left_eV_per_angstrom": 0.089, "dopants": {"Li": {"effective_coordination_number": 3.14, "oxygen_bond_angstrom": 1.938, "share_of_its_oxygens_on_Si": 0.0, "share_of_its_oxygens_on_Hf": 0.83}, "P": {"effective_coordination_number": 3.93, "oxygen_bond_angstrom": 1.536, "share_of_its_oxygens_on_Si": 0.13, "share_of_its_oxygens_on_Hf": 0.78}}, "Si_O_Si_bridges": 44, "oxygens_on_one_Si": 8, "O_O_bonds": 0}, "structure_from_the_learned_potentials": {"cell_angstrom": [10.5, 10.5, 30.0], "elements": "O Si O O O O O O O O O O O Si Si Si O O Si Si O O O O Si Si O Si Si O Si O Si O O O O Si O Si Si O O O Si O O O O O Si O O O O O O O Si O Si O Si O O Si Si Si Si O O O O Hf O O O Hf O O O Hf O O Hf O O Hf Hf O O Hf O O O O Hf O O O O Hf Hf O Hf O Hf Hf O Hf O O O Hf O O Hf O O Hf O O O Hf Hf O Hf O O O O Hf Hf O O Hf O O O O O Hf O O O O O O Li P O O O O O P P P P O O O O P Li O O O", "tags": "100110001110111100110010000011100110110001111101011010011110000111001100121121222111221122211111122121222221211212221121221121112212211221112221111111111111111111111111", "positions_angstrom": [[4.343, 9.913, 14.972], [8.002, 7.991, 6.259], [7.133, 3.147, 7.63], [7.78, 6.755, 9.765], [9.277, 5.568, 12.078], [8.863, 3.274, 5.722], [6.727, 7.056, 5.872], [1.797, 2.548, 8.709], [9.171, 7.084, 14.259], [4.443, 5.815, 13.142], [2.69, 5.835, 11.227], [3.029, 1.208, 6.795], [8.398, 10.241, 11.709], [7.036, 9.307, 11.861], [9.735, 4.01, 11.731], [2.935, 6.368, 12.752], [7.755, 9.486, 5.597], [6.931, 1.698, 5.373], [5.668, 4.776, 13.368], [2.231, 9.49, 12.163], [6.109, 5.636, 8.005], [7.339, 0.576, 7.733], [10.37, 3.686, 10.26], [2.779, 5.827, 8.61], [5.842, 5.8, 6.418], [6.678, 1.872, 8.5], [9.803, 2.257, 8.178], [6.895, 0.259, 6.175], [4.355, 9.321, 9.961], [1.915, 5.68, 13.8], [9.797, 7.918, 15.543], [10.271, 7.116, 8.39], [10.006, 3.238, 6.859], [0.667, 9.438, 11.676], [5.855, 3.587, 12.237], [5.298, 10.439, 6.177], [7.26, 4.392, 10.123], [7.041, 3.193, 11.166], [10.113, 4.796, 7.305], [2.876, 5.554, 7.011], [8.895, 7.682, 9.048], [6.856, 1.939, 10.125], [8.43, 3.057, 11.978], [5.911, 9.358, 10.613], [8.294, 6.532, 13.006], [0.434, 3.507, 12.668], [8.03, 8.326, 7.843], [5.12, 5.753, 10.269], [1.516, 6.285, 6.426], [2.237, 10.417, 13.468], [9.867, 10.07, 10.926], [4.183, 9.732, 8.342], [7.584, 7.806, 12.239], [0.881, 2.665, 6.21], [4.234, 6.1, 6.287], [9.425, 8.913, 9.906], [2.73, 7.99, 12.712], [3.28, 10.019, 10.996], [3.592, 6.257, 9.949], [3.01, 3.944, 6.817], [10.464, 6.344, 6.966], [6.355, 4.455, 5.603], [4.367, 0.51, 7.38], [0.18, 7.028, 16.551], [10.45, 0.981, 10.3], [6.567, 5.696, 9.531], [2.219, 2.569, 7.129], [7.271, 3.165, 6.017], [0.298, 2.339, 9.444], [3.8, 7.83, 9.885], [9.401, 7.14, 5.96], [5.075, 1.674, 8.283], [7.157, 1.919, 20.815], [9.198, 10.055, 24.199], [2.658, 7.106, 18.629], [8.818, 6.462, 18.533], [5.697, 8.591, 22.806], [5.933, 5.609, 20.622], [2.198, 0.814, 22.619], [2.198, 3.339, 22.808], [7.448, 0.848, 24.575], [9.227, 6.586, 20.442], [8.736, 0.813, 19.273], [7.066, 5.571, 13.494], [7.447, 7.473, 23.096], [3.946, 6.099, 24.567], [0.256, 4.963, 20.309], [1.341, 3.855, 14.304], [2.198, 10.056, 24.2], [3.949, 8.907, 24.627], [9.196, 0.808, 22.616], [4.499, 8.161, 19.132], [3.926, 4.83, 20.673], [6.159, 8.733, 17.522], [6.59, 0.414, 15.392], [2.236, 4.47, 18.86], [2.233, 9.597, 15.28], [3.948, 0.849, 24.571], [2.198, 8.589, 22.808], [8.031, 3.061, 18.569], [5.698, 6.065, 22.614], [0.662, 3.242, 19.467], [3.947, 2.224, 23.1], [9.197, 3.334, 22.811], [5.698, 4.808, 24.196], [7.444, 3.658, 24.626], [3.946, 7.475, 23.097], [7.507, 5.113, 18.085], [7.446, 8.907, 24.622], [2.009, 6.361, 16.85], [3.644, 10.278, 19.146], [0.449, 3.656, 24.626], [7.35, 7.226, 21.078], [5.698, 10.057, 24.199], [9.199, 8.586, 22.808], [0.445, 6.097, 24.576], [9.957, 10.42, 20.572], [5.792, 6.704, 18.993], [9.201, 6.058, 22.615], [5.404, 0.645, 20.541], [2.192, 6.063, 22.617], [3.948, 3.658, 24.625], [1.12, 10.266, 19.39], [2.18, 6.07, 20.432], [0.447, 7.469, 23.101], [5.759, 9.295, 20.174], [3.967, 3.436, 19.201], [2.779, 7.809, 15.852], [0.448, 8.905, 24.627], [7.447, 6.1, 24.567], [10.387, 2.828, 17.69], [2.197, 4.807, 24.199], [7.446, 2.221, 23.101], [10.207, 2.826, 15.168], [4.107, 2.133, 20.783], [0.448, 2.221, 23.1], [5.697, 3.341, 22.805], [6.322, 8.369, 15.043], [5.714, 4.222, 18.903], [0.636, 7.334, 21.0], [5.7, 0.815, 22.618], [9.198, 4.806, 24.199], [0.445, 0.846, 24.571], [9.17, 8.768, 20.091], [8.422, 8.44, 16.374], [7.755, 4.941, 20.233], [4.488, 2.829, 16.92], [2.187, 0.062, 17.116], [5.782, 1.305, 16.787], [7.604, 1.85, 19.304], [6.843, 6.454, 16.555], [2.327, 1.901, 18.811], [3.092, 3.009, 14.814], [3.542, 5.04, 16.251], [5.37, 4.007, 14.83], [10.074, 3.654, 16.438], [6.931, 7.964, 16.462], [5.82, 9.872, 14.668], [2.296, 0.363, 18.611], [6.279, 1.247, 18.726], [3.85, 7.421, 20.897], [0.842, 4.594, 16.223], [8.782, 4.419, 16.556], [4.12, 3.724, 15.741], [7.361, 8.469, 19.53], [0.285, 1.976, 20.908], [0.27, 9.13, 15.112], [6.122, 9.872, 13.125]]}, "structure_after_r2SCAN": {"cell_angstrom": [10.5, 10.5, 30.0], "elements": "O Si O O O O O O O O O O O Si Si Si O O Si Si O O O O Si Si O Si Si O Si O Si O O O O Si O Si Si O O O Si O O O O O Si O O O O O O O Si O Si O Si O O Si Si Si Si O O O O Hf O O O Hf O O O Hf O O Hf O O Hf Hf O O Hf O O O O Hf O O O O Hf Hf O Hf O Hf Hf O Hf O O O Hf O O Hf O O Hf O O O Hf Hf O Hf O O O O Hf Hf O O Hf O O O O O Hf O O O O O O Li P O O O O O P P P P O O O O P Li O O O", "tags": "100110001110111100110010000011100110110001111101011010011110000111001100121121222111221122211111122121222221211212221121221121112212211221112221111111111111111111111111", "positions_angstrom": [[4.553, 9.93, 14.885], [8.002, 7.991, 6.259], [7.133, 3.147, 7.63], [7.765, 6.78, 9.763], [9.407, 5.652, 11.93], [8.863, 3.274, 5.722], [6.727, 7.056, 5.872], [1.797, 2.548, 8.709], [9.389, 7.128, 14.11], [4.618, 5.899, 13.097], [2.765, 5.885, 11.249], [3.029, 1.208, 6.795], [8.484, 10.308, 11.651], [7.142, 9.348, 11.762], [9.85, 4.091, 11.647], [3.091, 6.429, 12.756], [7.755, 9.486, 5.597], [6.931, 1.698, 5.373], [5.849, 4.853, 13.299], [2.325, 9.531, 12.112], [6.109, 5.636, 8.005], [7.339, 0.576, 7.733], [10.414, 3.739, 10.165], [2.779, 5.827, 8.61], [5.842, 5.8, 6.418], [6.678, 1.872, 8.5], [9.803, 2.257, 8.178], [6.895, 0.259, 6.175], [4.444, 9.3, 9.925], [2.124, 5.715, 13.838], [10.027, 7.928, 15.405], [10.271, 7.116, 8.39], [10.006, 3.238, 6.859], [0.763, 9.451, 11.621], [5.984, 3.646, 12.187], [5.298, 10.439, 6.177], [7.36, 4.393, 10.055], [7.16, 3.218, 11.129], [10.113, 4.796, 7.305], [2.876, 5.554, 7.011], [8.895, 7.682, 9.048], [6.906, 1.953, 10.116], [8.561, 3.12, 11.93], [6.014, 9.363, 10.522], [8.459, 6.605, 12.893], [0.615, 3.644, 12.527], [8.03, 8.326, 7.843], [5.15, 5.672, 10.26], [1.516, 6.285, 6.426], [2.38, 10.512, 13.372], [9.946, 10.083, 10.89], [4.183, 9.732, 8.342], [7.734, 7.876, 12.154], [0.881, 2.665, 6.21], [4.234, 6.1, 6.287], [9.466, 8.911, 9.894], [2.84, 8.052, 12.725], [3.377, 10.009, 10.943], [3.644, 6.236, 9.934], [3.01, 3.944, 6.817], [10.464, 6.344, 6.966], [6.355, 4.455, 5.603], [4.367, 0.51, 7.38], [0.417, 7.003, 16.376], [10.512, 1.002, 10.284], [6.595, 5.679, 9.518], [2.219, 2.569, 7.129], [7.271, 3.165, 6.017], [0.314, 2.354, 9.424], [3.928, 7.796, 9.853], [9.401, 7.14, 5.96], [5.075, 1.674, 8.283], [7.527, 1.829, 20.635], [9.536, 9.964, 24.001], [2.945, 7.056, 18.446], [9.1, 6.418, 18.323], [6.036, 8.5, 22.607], [6.221, 5.572, 20.421], [2.536, 0.723, 22.421], [2.536, 3.248, 22.609], [7.786, 0.757, 24.376], [9.531, 6.531, 20.237], [9.123, 0.782, 19.074], [7.243, 5.643, 13.384], [7.785, 7.382, 22.897], [4.284, 6.008, 24.368], [0.527, 4.91, 20.084], [1.587, 3.827, 14.153], [2.536, 9.965, 24.002], [4.287, 8.816, 24.428], [9.534, 0.717, 22.418], [4.803, 8.108, 18.922], [4.233, 4.747, 20.502], [6.392, 8.702, 17.346], [6.827, 0.433, 15.232], [2.521, 4.401, 18.707], [2.465, 9.585, 15.145], [4.286, 0.758, 24.372], [2.536, 8.498, 22.61], [8.365, 3.034, 18.427], [6.036, 5.974, 22.416], [0.933, 3.18, 19.272], [4.286, 2.133, 22.901], [9.536, 3.243, 22.612], [6.036, 4.717, 23.997], [7.783, 3.567, 24.427], [4.284, 7.384, 22.899], [7.777, 5.083, 17.891], [7.785, 8.816, 24.424], [2.25, 6.345, 16.669], [3.968, 10.228, 18.898], [0.787, 3.564, 24.427], [7.663, 7.185, 20.876], [6.037, 9.966, 24.001], [9.537, 8.495, 22.609], [0.783, 6.006, 24.377], [10.295, 10.346, 20.402], [6.096, 6.645, 18.773], [9.539, 5.967, 22.416], [5.762, 0.58, 20.34], [2.53, 5.972, 22.418], [4.286, 3.567, 24.427], [1.458, 10.185, 19.229], [2.495, 6.002, 20.234], [0.785, 7.378, 22.902], [6.052, 9.222, 19.996], [4.264, 3.374, 19.039], [3.03, 7.795, 15.703], [0.786, 8.814, 24.428], [7.785, 6.008, 24.368], [10.674, 2.759, 17.487], [2.535, 4.716, 24.0], [7.785, 2.13, 22.902], [10.488, 2.749, 14.982], [4.456, 2.043, 20.59], [0.786, 2.13, 22.901], [6.036, 3.25, 22.606], [6.555, 8.396, 14.877], [6.012, 4.154, 18.715], [0.957, 7.265, 20.802], [6.038, 0.724, 22.42], [9.536, 4.715, 24.001], [0.784, 0.755, 24.372], [9.477, 8.732, 19.893], [8.657, 8.458, 16.229], [8.046, 4.91, 20.034], [4.748, 2.771, 16.754], [2.429, 0.053, 16.938], [6.125, 1.355, 16.649], [7.97, 1.79, 19.123], [7.12, 6.446, 16.338], [2.621, 1.846, 18.655], [3.376, 3.03, 14.631], [3.783, 4.996, 16.17], [5.632, 4.069, 14.755], [10.326, 3.581, 16.249], [7.176, 7.957, 16.282], [6.02, 9.896, 14.55], [2.601, 0.313, 18.434], [6.657, 1.178, 18.533], [4.203, 7.322, 20.696], [1.067, 4.555, 16.045], [9.026, 4.334, 16.344], [4.373, 3.707, 15.616], [7.671, 8.432, 19.327], [0.613, 1.916, 20.723], [0.499, 9.14, 14.99], [6.212, 9.908, 12.997]]}, "run_times": ["melt and quench of 2 cells with the learned potential PET-MAD, 64 runs (168 atoms): 2,181 to 4,657 s each on 4 vCPUs (AMD EPYC, Intel Xeon).", "r²SCAN relaxation, 128 runs (168 atoms): 106 to 568 s each on 16 vCPUs (AMD EPYC, Intel Xeon).", "HSE06 single point, 4 runs (168 atoms): 390 to 736 s each on 16 vCPUs (AMD EPYC, Intel Xeon)."]}